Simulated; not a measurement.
{"formula": "CePt4Ge12", "space_group": "Im-3", "property": "Bader charges", "method": {"name": "r²SCAN, with Bader's analysis of the density", "program": "our DFT code", "known_error": "In our tests on over 100 crystals, our DFT code's and VASP's mean charges of an element differed by 0.01 e in the median, and by about 0.3 e at most, in perchlorates, where our DFT code's match a calculation with all the electrons."}, "notes": ["A Bader charge is not an oxidation state: in a salt it's usually smaller, and in an alloy it also counts how the atoms share the space.", "Our own script averages the atoms' charges, and gives any maximum of the density on a bond between two like atoms of a non-metal or metalloid to those atoms.", "Electrons between the atoms, as in an electride, count as an atom's unless the density has a maximum there.", "The values leave out spin–orbit coupling.", "The remaining notes are on the crystal's structure and ground state.", "r²SCAN leaves the 4f electron of trivalent Ce at the Fermi level, which can make an insulator a metal. A partly filled 4f shell has several states in r²SCAN, and a calculation can end in one that is up to 0.1 eV per atom above the lowest.", "r²SCAN can give a metal moments that are too large, or that the real one lacks, and can choose the wrong order."], "structure": {"cell": {"a": 8.645}, "sites": [["Ce", "2a", 0, 0, 0], ["Pt", "8c", 0.25, 0.25, 0.25], ["Ge", "24g", 0, 0.1499, 0.3546]], "relaxed_in": "r²SCAN", "starting_structure": "a calculated one from the Materials Project"}, "values": {"mean_charges_e": {"Ce": 1.62, "Pt": -1.0, "Ge": 0.2}, "mean_basin_volumes_Å3": {"Ce": 21.8, "Pt": 22.0, "Ge": 17.8}}, "ground_state": {"method": "r²SCAN", "program": "our DFT code", "energy_above_hull_meV_per_atom": 16, "magnetic_order": "antiferromagnetic"}, "run_times": {"this_property": ["Our DFT code, r²SCAN single point with Bader charges (34 atoms, 128 k-points, spin-polarised): 7.1 min on 16 vCPUs (AMD EPYC)."]}}